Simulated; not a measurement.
{"reaction": "[Au(S₂O₃)(H₂O)]⁻ + S₂O₃²⁻ ⇌ [Au(S₂O₃)₂]³⁻ + H₂O", "what": "Binding of S₂O₃²⁻, to give Au(I) with 2 × thiosulfate, at a net charge of −3", "ligand": {"name": "thiosulfate", "as_a_neutral_molecule": "H₂S₂O₃", "SMILES_without_its_movable_protons,_and_with_its_donors_numbered": "[S-:1]S([O-:2])(=[O:3])=[O:4]"}, "about": "An equilibrium in water at 25 °C and infinite dilution, of the sort that decides what wet etches, cleans and polishes dissolve and keep in solution. A complex here has one central atom, and is given in its lowest form found, with whatever number of bound waters that has. Ions and ligands are crossed to fill series, so many of these species would really precipitate, polymerise or react further, or form too slowly to be seen, and none of that is considered.", "series": ["Binding of S₂O₃²⁻, to give M(I) with 2 × thiosulfate, at a net charge of −3", "Binding of L, with a charge of −2, to give Au(I) with 2 × L, at a net charge of −3", "Binding of S₂O₃²⁻, to give Au(I) with n × thiosulfate, at a net charge of +1 − 2n"], "method": {"solvent": "There are two models of the water, both inside a continuum. The fuller one gives each solute 12 explicit outer waters, beyond any that are bound to its centre. The other has no outer waters. The continuum has no hydrogen bonds, and hydrates small or highly charged ions too weakly, so without outer waters a reaction that neutralises charge is often too favourable by many powers of ten.", "structures": "The learned potential OrbMol-v2, with a cheap continuum and corrections from DFT, searched the number of bound waters, the donors, the protons' places, the shape and the conformation. The lowest forms were then relaxed in B3LYP-D4 by PySCF, in C-PCM water with SMD's radii, with def2-SVP on H to F, def2-TZVP on heavier atoms (less the main groups' f functions), and diffuse functions on N, chalcogens and halogens. They were ranked by their free energy in ωB97M-V, the main method, less 8 kJ/mol for each bound water, which is our estimate of its gain from outer waters. The lowest was given outer waters, as were any close second and any likely form with one or two more bound waters, which may last only among outer ones. The lowest of those was then taken, by that method and the potential's vibrations, or by DFT's own where those were in doubt. It's used in every method. The model with no outer waters uses the form from which that cluster was begun, which needn't be its own lowest. Except under its clusters, a species is described below as it is with no outer waters.", "outer_waters": "The learned potential searched about 250 arrangements of the outer waters on that form, and B3LYP-D4 relaxed the whole of the likeliest cluster in which the solute keeps its protons and ligands. Its vibrations are from one-sided differences of DFT's forces, less the potential's estimate of their anharmonic error. A solute X has the chemical potential of X(H₂O)₁₂, less that of (H₂O)₁₂ at a twelfth of the liquid's concentration. One minimum so stands for the liquid's many arrangements. Bound waters may come off as it relaxes, which leaves more than 12 outer ones, and those further ones are subtracted at water's own chemical potential. The solute's conformation isn't searched again among the waters, so it may keep an inner hydrogen bond that they would really open. A free ligand, or an ion with only water's ligands, usually has the mean of two or three independent searches. Any CCSD(T) value with outer waters is ωB97M-V's, plus what CCSD(T) changes in the reaction without them, in which each proton is for this counted as H₃O⁺ less H₂O. There is none if a species has another form among the waters.", "free_energies": "All methods share the terms for nuclear motion: a rigid rotor with B3LYP-D4's unscaled harmonic vibrations, from differences of its forces, with Grimme's free-rotor entropy for modes under about 100 cm⁻¹. Small imaginary wavenumbers, which waters' nearly free turns often give, count as real. The terms include the spin's multiplicity and the symmetry number, which for a complex and its clusters is that of its donors on the nearest ideal polyhedron, halved if it's chiral and its ligand isn't. A linear complex has the whole molecule's, if that is larger. Other forms, conformers and orbital degeneracy aren't counted. Solutes are at 1 mol/L, and water is the pure liquid.", "energies": "Final energies are single points by PySCF, in the def2-TZVPD basis with density fitting, in SMD's continuum of water at 25 °C, with SMD18's radii for Br and I and at least 2 Å for each metal. Elements past Kr have def2's scalar-relativistic core potentials, and there is no other relativity, no spin–orbit coupling and no counterpoise correction. The second continuum is C-PCM, with 1.2 times the van der Waals radii (1.32 Å for H, and at least 2.4 Å for metals) and no surface tensions. The values in a vacuum are on the same structures. There most ions with two or more negative charges don't bind their last electrons, which only the basis holds in.", "water": "With outer waters, a water molecule's chemical potential is the step from (H₂O)₁₂ to (H₂O)₁₃, by the means of about 16 searches of each. Without them, it's that of one molecule in the continuum, at 55.34 mol/L.", "properties": "Charges, spins and Wiberg's bond orders are of ωB97M-V's orbitals in SMD, in intrinsic atomic orbitals that are built on the free atoms' Hartree–Fock orbitals. The frontier levels are that calculation's too, where the lowest empty one is often a diffuse state, and the dipole is about the centre of mass.", "tests": "Of 464 species that were searched again with twice the starts, 13 came out over 14 kJ/mol lower with outer waters, which is 2.5 powers of ten in a constant, and 13 as much higher. The largest fall was 25 kJ/mol. Of 925 searches of outer waters on ions that had several, 1 ended over 25 kJ/mol above their middle one, or the lower of two. Such a stray is left out, but wouldn't be noticed in a complex with a ligand, which nearly always has only one. In 189 reactions with no outer waters, ωB97M-V/def2-QZVPPD was 2.9 kJ/mol from the main method on average (4.2% of their free energies' mean size). In 189 reactions with no outer waters, ωB97M-V by Psi4 was 0.9 kJ/mol from the main method on average (1.3% of their free energies' mean size).", "runs": "The runs below include those on rival forms, whose warnings needn't apply to the forms that are used."}, "results": [{"model": "with 12 outer waters", "equation": "[Au(S₂O₃)(H₂O)]⁻ + S₂O₃²⁻ ⇌ [Au(S₂O₃)₂]³⁻ + H₂O", "known_error": "Against 553 binding constants that were measured, or follow from measured constants, ωB97M-V's values with 12 outer waters were 2.5 powers of ten off on average (50% of their mean size), with a mean error of +1.8. The other methods' average misses were: PBE0-D3(BJ) 3.3, r²SCAN-D4 2.9, CCSD(T) 2.5 (on 131). Between like-charged cases that differ only in the ion or the ligand, the 2741 changes were off by 67% of their measured mean size, and 92% of the 1754 of a power of ten or more had the right sign. Within one oxidation state, the 2708 changes were off by 67% of their measured mean size, and 92% of the 1736 of a power of ten or more had the right sign. The check of ωB97M-V, whose marks were 2 powers of ten, 50% and 85%, was missed. For the 270 with a ligand that we class, like this one, as binding by one donor, the mean error was +0.3, with a standard deviation of 1.9. For the 3 with this case's charges, the mean error was +1.6. For the 2 with this ligand, the mean error was +0.8. Too few have this ion to give an error for those.", "scatter": "Independent searches of one solute's outer waters scatter by about 6 kJ/mol, which here is a standard deviation of about 1.5 in the value.", "log₁₀ K of binding": {"ωB97M-V": 10.6, "PBE0-D3(BJ)": 11.4, "r²SCAN-D4": 9.9}, "agreement": "The 3 methods agree in sign, and span 1.5, or 14% of ωB97M-V's value. They share the structures and the model of the water, whose errors aren't in that spread."}, {"model": "with no outer waters", "equation": "[Au(S₂O₃)(H₂O)]⁻ + S₂O₃²⁻ ⇌ [Au(S₂O₃)₂]³⁻ + H₂O", "known_error": "Against 553 binding constants that were measured, or follow from measured constants, ωB97M-V's values with no outer waters were 9.3 powers of ten off on average (185% of their mean size), with a mean error of +9.3. The other methods' average misses were: PBE0-D3(BJ) 10.0, r²SCAN-D4 10.1, LC-ωPBE-D3(BJ) 10.4, CCSD(T) 9.1 (on 188). Between like-charged cases that differ only in the ion or the ligand, the 2741 changes were off by 121% of their measured mean size, and 93% of the 1754 of a power of ten or more had the right sign. Within one oxidation state, the 2708 changes were off by 120% of their measured mean size, and 93% of the 1736 of a power of ten or more had the right sign. The check of ωB97M-V, whose marks were 2 powers of ten, 50% and 85%, was missed. For the 270 with a ligand that we class, like this one, as binding by one donor, the mean error was +6.9, with a standard deviation of 5.1. For the 3 with this case's charges, the mean error was +9.1. For the 2 with this ligand, the mean error was +6.5. Too few have this ion to give an error for those.", "log₁₀ K of binding": {"ωB97M-V": 16.9, "PBE0-D3(BJ)": 19.0, "r²SCAN-D4": 19.1, "LC-ωPBE-D3(BJ)": 18.5}, "agreement": "The 4 methods agree in sign, and span 2.2, or 13% of ωB97M-V's value. They share the structures and the model of the water, whose errors aren't in that spread.", "in_another_continuum": {"ωB97M-V in C-PCM": 16.9}}], "free_energy's_parts_kJ_per_mol": {"ωB97M-V energy in a vacuum": 135.2, "ωB97M-V SMD solvation": -246.2, "B3LYP-D4 nuclear motion, with spin and symmetry": 14.4, "total with no outer waters": -96.7, "ωB97M-V change to the model with outer waters": 36.0, "total with 12 outer waters": -60.7}, "species": [{"species": "[Au(S₂O₃)(H₂O)]⁻", "spin": "singlet", "coordination_number": 2, "shape": "linear", "opposite_each_other": ["H₂O and S of S₂O₃"], "bonds_to_the_centre": [{"donor": "S of S₂O₃", "B3LYP-D4_lengths_Å": [2.272], "ωB97M-V_bond_orders": [0.64]}, {"donor": "H₂O", "B3LYP-D4_lengths_Å": [2.154], "ωB97M-V_bond_orders": [0.21]}], "ωB97M-V_charges_e": {"Au": 0.4, "S₂O₃": -1.55, "H₂O": 0.15}, "most_positive_proton": {"on": "O", "ωB97M-V_charge_e": 0.447, "B3LYP-D4_bond_length_Å": 0.973}, "ωB97M-V_levels_eV": {"highest filled": -8.523, "lowest empty": 0.565}, "ωB97M-V_dipole_D": 24.05, "ωB97M-V_SMD_solvation_energy_kJ_per_mol": -377.2, "B3LYP-D4_zero_point_energy_kJ_per_mol": 103.4, "symmetry_number": 1, "searched": {"relaxations by the learned potential": 660, "constitutions ranked by DFT": 22, "forms that DFT began to relax": 8}, "its_clusters_with_outer_waters": [{"hydrogen_bonds_given_to_the_outer_waters": 2, "hydrogen_bonds_taken_from_them": 8, "ωB97M-V_charge_on_them_e": -0.19, "B3LYP-D4_bonds_to_the_centre_Å": {"S of S₂O₃": [2.28], "H₂O": [2.112]}, "ωB97M-V_chemical_potential_less_that_with_no_outer_waters_kJ_per_mol": -13.5}]}, {"species": "S₂O₃²⁻", "spin": "singlet", "ωB97M-V_most_negative_donor's_charge_e": -1.11, "ωB97M-V_levels_eV": {"highest filled": -7.742, "lowest empty": 0.965}, "ωB97M-V_dipole_D": 1.03, "ωB97M-V_SMD_solvation_energy_kJ_per_mol": -891.0, "B3LYP-D4_zero_point_energy_kJ_per_mol": 34.1, "symmetry_number": 3, "searched": {"relaxations by the learned potential": 176, "constitutions ranked by DFT": 1, "forms that DFT began to relax": 2}, "its_clusters_with_outer_waters": [{"hydrogen_bonds_given_to_the_outer_waters": 0, "hydrogen_bonds_taken_from_them": 8, "ωB97M-V_charge_on_them_e": -0.5, "ωB97M-V_chemical_potential_less_that_with_no_outer_waters_kJ_per_mol": -19.9}, {"hydrogen_bonds_given_to_the_outer_waters": 0, "hydrogen_bonds_taken_from_them": 8, "ωB97M-V_charge_on_them_e": -0.51, "ωB97M-V_chemical_potential_less_that_with_no_outer_waters_kJ_per_mol": -18.9}, {"hydrogen_bonds_given_to_the_outer_waters": 0, "hydrogen_bonds_taken_from_them": 8, "ωB97M-V_charge_on_them_e": -0.51, "ωB97M-V_chemical_potential_less_that_with_no_outer_waters_kJ_per_mol": -23.4}]}, {"species": "[Au(S₂O₃)₂]³⁻", "spin": "singlet", "coordination_number": 2, "shape": "linear", "bonds_to_the_centre": [{"donor": "S of S₂O₃", "B3LYP-D4_lengths_Å": [2.33, 2.331], "ωB97M-V_bond_orders": [0.47, 0.47]}], "ωB97M-V_charges_e": {"Au": 0.3, "S₂O₃, on average": -1.65}, "ωB97M-V_levels_eV": {"highest filled": -8.247, "lowest empty": 0.729}, "ωB97M-V_dipole_D": 9.98, "ωB97M-V_SMD_solvation_energy_kJ_per_mol": -1483.6, "B3LYP-D4_zero_point_energy_kJ_per_mol": 75.2, "symmetry_number": 2, "searched": {"relaxations by the learned potential": 924, "constitutions ranked by DFT": 16, "forms that DFT began to relax": 9}, "B3LYP-D4_harmonic_wavenumbers_cm⁻¹": "5 18 24 51 54 105 109 219 233 289 290 367 374 387 388 499 501 508 510 592 604 981 989 1118 1119 1120 1121", "B3LYP-D4_atoms_Å": "Au 0.000 0.000 0.000; S -1.109 -1.430 1.468; S -0.405 -3.336 0.905; O -0.749 -3.556 -0.510; O 1.051 -3.376 1.124; O -1.128 -4.255 1.802; S 1.017 1.467 -1.498; S 2.683 2.184 -0.422; O 2.191 2.904 0.764; O 3.526 1.035 -0.051; O 3.355 3.082 -1.378", "its_clusters_with_outer_waters": [{"hydrogen_bonds_given_to_the_outer_waters": 0, "hydrogen_bonds_taken_from_them": 12, "ωB97M-V_charge_on_them_e": -0.62, "B3LYP-D4_bonds_to_the_centre_Å": {"S of S₂O₃": [2.333, 2.335]}, "ωB97M-V_chemical_potential_less_that_with_no_outer_waters_kJ_per_mol": -7.3}], "the_first_cluster's_B3LYP-D4_atoms_Å": "Au 0.000 0.000 0.000; S -1.361 -1.439 1.233; S -0.041 -3.033 1.548; O 0.216 -3.675 0.244; O 1.204 -2.546 2.149; O -0.780 -3.927 2.464; S 1.363 1.465 -1.203; S 3.093 1.312 -0.062; O 2.793 1.679 1.335; O 3.611 -0.063 -0.153; O 4.025 2.286 -0.674; O -3.156 -5.096 1.560; H -3.170 -6.021 1.849; H -2.339 -4.721 1.958; O 2.049 -0.169 3.299; H 2.287 0.472 2.596; H 1.810 -0.991 2.823; O 3.313 4.991 -0.682; H 2.733 5.128 -1.447; H 3.582 4.047 -0.741; O 4.973 -0.698 -2.635; H 5.013 0.211 -3.000; H 4.522 -0.573 -1.778; O -1.523 -7.170 -2.248; H -2.001 -7.138 -3.089; H -1.725 -6.304 -1.813; O -0.552 -0.070 4.135; H 0.411 0.006 3.914; H -0.945 -0.362 3.286; O 2.414 -2.495 -1.194; H 2.664 -1.659 -0.758; H 1.663 -2.846 -0.677; O -0.903 -2.739 5.120; H -0.883 -3.204 4.261; H -0.762 -1.799 4.880; O -2.070 -4.781 -1.006; H -2.566 -4.959 -0.175; H -1.237 -4.378 -0.682; O 4.860 2.056 -3.322; H 4.568 2.208 -2.396; H 5.729 2.481 -3.380; O -1.536 2.395 4.893; H -2.017 2.237 5.718; H -1.195 1.506 4.630; O 1.847 4.361 1.675; H 2.292 4.719 0.877; H 2.098 3.416 1.656"}], "run_times": ["a search by a learned potential (OrbMol-v2, with a cheap continuum), with single points by B3LYP-D4 in C-PCM water in PySCF, 2 runs (12 to 14 atoms): 51 to 94 s each on 16 vCPUs (AMD EPYC).", "relaxation of the likeliest forms by B3LYP-D4 in C-PCM water, in PySCF, 4 runs (9 to 14 atoms): 105 to 810 s each on 8 vCPUs (AMD EPYC).", "a search by a learned potential (OrbMol-v2, with a cheap continuum), with single points and forces by B3LYP-D4 in C-PCM water in PySCF, 4 runs (9 to 14 atoms): 81 to 222 s each on 16 vCPUs (AMD EPYC).", "a search by a learned potential (OrbMol-v2, with a cheap continuum), with single points by B3LYP-D4 in C-PCM water in PySCF, 2 runs (3 to 5 atoms): 18 to 43 s each on 8 vCPUs (AMD EPYC, Intel Xeon).", "relaxation of the likeliest forms by B3LYP-D4 in C-PCM water, in PySCF, 2 runs (3 to 5 atoms): 17 to 62 s each on 4 vCPUs (AMD EPYC, Intel Xeon).", "vibrations by B3LYP-D4 in C-PCM water, in PySCF, 3 runs (3 to 9 atoms): 5 to 208 s each on 4 vCPUs (AMD EPYC, Intel Xeon).", "def2-TZVPD single points in PySCF, in four functionals in SMD water, and in ωB97M-V also in C-PCM and a vacuum, 5 runs (3 to 11 atoms): 11 to 478 s each on 4 vCPUs (AMD EPYC).", "a search for forms with more bound waters by a learned potential (OrbMol-v2, with a cheap continuum), with single points by B3LYP-D4 in C-PCM water in PySCF, 2 runs (12 to 14 atoms): 29 to 41 s each on 8 vCPUs (AMD EPYC).", "a search of outer waters by a learned potential (OrbMol-v2, with a cheap continuum), 5 runs (41 to 47 atoms): 370 to 747 s each on 32 vCPUs (AMD EPYC, Intel Xeon).", "relaxation with outer waters by B3LYP-D4 in C-PCM water, in PySCF, 5 runs (41 to 47 atoms): 394 to 1,163 s each on 16 vCPUs (AMD EPYC, Intel Xeon).", "vibrations with outer waters by B3LYP-D4 in C-PCM water, in PySCF, 7 runs (41 to 47 atoms): 1,439 to 2,735 s each on 32 vCPUs (AMD EPYC, Intel Xeon).", "def2-TZVPD single points in PySCF, in three functionals in SMD water, 4 runs (41 to 45 atoms): 516 to 925 s each on 16 vCPUs (AMD EPYC).", "vibrations by B3LYP-D4 in C-PCM water, in PySCF (11 atoms): 261 s on 16 vCPUs (AMD EPYC).", "def2-TZVPD single points in PySCF, in three functionals in SMD water (47 atoms): 762 s on 32 vCPUs (Intel Xeon)."]}